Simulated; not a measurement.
{"formula": "(NH4)2NbOF5", "space_group": "C2/c", "property": "orbital make-up of the electronic states", "method": {"name": "r²SCAN+rVV10, with Löwdin's projections of the states", "program": "our DFT code", "known_error": "In our tests on 61 crystals, our DFT code and VASP agreed within 0.05 eV on a centre and 1 point on a share nine times in ten, but another choice of orbitals often changes a share by 10 to 60% of itself, and typically moves a centre by 0.1 eV, or by 0.3 for an early metal's d and 0.7 for a metal's p."}, "notes": ["Our DFT code projects the states on free atoms' orbitals, made orthogonal by Löwdin's method, and our own script averages over energy, so counts and shares are approximate.", "A shell's centre is the mean energy of the middle 80% of its filled states, over all its element's atoms, and its marks are the means around their 10% and 90% points. Its count includes its share of the bonds, so a formally empty shell has one too.", "What a shell has below the lowest energy that is counted, as in the 2s bands of N, O and F, is left out, so its count can be short.", "Energies are from the valence-band top, and states are counted down to −12 eV. A shell may have gaps between its marks, so its centre is a mean and needn't be a level. Weight in a distant band can pull a mark far out, and the centre too.", "The shares of the highest filled and the lowest empty state are means over any states that are degenerate with them. Those within 0.3 eV can differ, since a flatter band nearby can outweigh that state.", "The rest of the states lies in shells that aren't named, such as most elements' outer s, or in no orbital, as between the atoms. Most metals' empty p shells aren't projected on, so their neighbours' counts and shares take in part of that weight.", "The remaining notes are on the crystal's structure and ground state.", "In a wide-gap oxide of Ti, V, Nb, Ta, Mo or W, the gap in r²SCAN+rVV10 is typically 0 to 15% below the measured edge of absorption, by our tests."], "values": {"filled_shells": {"N 2p": {"electrons_per_atom": 4.2, "centre_eV": -5.84, "lower_mark_eV": -6.3, "upper_mark_eV": -3.6}, "H 1s": {"electrons_per_atom": 0.4, "centre_eV": -5.94, "lower_mark_eV": -6.3, "upper_mark_eV": -5.3}, "Nb 4d": {"electrons_per_atom": 2.3, "centre_eV": -3.03, "lower_mark_eV": -4.2, "upper_mark_eV": -0.5}, "O 2p": {"electrons_per_atom": 4.7, "centre_eV": -0.59, "lower_mark_eV": -2.8, "upper_mark_eV": 0.0}, "F 2p": {"electrons_per_atom": 5.6, "centre_eV": -2.17, "lower_mark_eV": -3.7, "upper_mark_eV": -1.0}}, "shares_within_0.3_eV_of_the_valence_band_top_percent": {"O 2p": 67, "F 2p": 22, "Nb 4d": 8, "N 2p": 1, "the rest": 2}, "shares_within_0.3_eV_of_the_conduction_band_bottom_percent": {"Nb 4d": 75, "F 2p": 20, "H 1s": 1, "the rest": 4}, "shares_of_the_highest_filled_state_percent": {"O 2p": 70, "F 2p": 18, "Nb 4d": 9, "the rest": 1}, "shares_of_the_lowest_empty_state_percent": {"Nb 4d": 74, "F 2p": 19, "H 1s": 2, "the rest": 5}}, "structure": {"cell": {"a": 20.089, "b": 5.881, "c": 14.172, "beta": 134.69}, "sites": [["N", "8f", 0.1202, 0.2452, 0.3026], ["N", "8f", 0.1391, 0.2527, 0.6694], ["H", "8f", 0.0594, 0.1533, 0.2356], ["H", "8f", 0.0899, 0.3382, 0.5815], ["H", "8f", 0.1067, 0.4119, 0.3074], ["H", "8f", 0.1261, 0.2713, 0.7279], ["H", "8f", 0.1377, 0.082, 0.6517], ["H", "8f", 0.1518, 0.2428, 0.2686], ["H", "8f", 0.1639, 0.1717, 0.3946], ["H", "8f", 0.2048, 0.3112, 0.7188], ["Nb", "8f", 0.1237, 0.2513, 0.9741], ["O", "8f", 0.105, 0.2861, 0.8342], ["F", "8f", 0.0316, 0.0146, 0.9105], ["F", "8f", 0.0358, 0.4773, 0.9346], ["F", "8f", 0.1615, 0.2086, 0.1572], ["F", "8f", 0.213, 0.0018, 0.0517], ["F", "8f", 0.2207, 0.4785, 0.0816]], "relaxed_in": "r²SCAN+rVV10", "starting_structure": "a measured one from the Crystallography Open Database"}, "ground_state": {"method": "r²SCAN+rVV10", "program": "our DFT code", "energy_above_hull_meV_per_atom": 0, "magnetic_order": "none"}, "notes_on_the_results": {"notes": ["The remaining notes are on the crystal's structure and ground state.", "The crystal's relaxation began in space group Cc with 68 atoms in the primitive cell, and ended within 0.03 Å of the higher symmetry of space group C2/c."]}, "run_times": {"this_property": ["Our DFT code, r²SCAN+rVV10 single point with density of states (68 atoms, 5×5×5 k-mesh, 10×10×10 k-mesh for the density of states): 7.1 min on 16 vCPUs (Intel Xeon)."]}}